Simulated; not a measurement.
{"formula": "Ag2P3", "space_group": "C2/m", "property": "Bader charges", "method": {"name": "r²SCAN, with Bader's analysis of the density", "program": "our DFT code", "known_error": "In our tests on over 100 crystals, our DFT code's and VASP's mean charges of an element differed by 0.01 e in the median, and by about 0.3 e at most, in perchlorates, where our DFT code's match a calculation with all the electrons."}, "notes": ["Sites are numbered by element in the order of the structure's list, and are given only where an element's atoms differ by 0.05 e or more.", "A Bader charge is not an oxidation state: in a salt it's usually smaller, and in an alloy it also counts how the atoms share the space.", "Our own script averages the atoms' charges, and gives any maximum of the density on a bond between two like atoms of a non-metal or metalloid to those atoms."], "values": {"mean_charges_e": {"Ag": 0.18, "P": -0.12}, "charges_of_unlike_sites_e": {"P1": -0.06, "P2": -0.15}, "mean_basin_volumes_Å3": {"Ag": 20.9, "P": 18.7}}, "structure": {"cell": {"a": 5.984, "b": 14.839, "c": 4.681, "beta": 109.64}, "sites": [["Ag", "4e", 0.25, 0.25, 0], ["Ag", "4h", 0, 0.1007, 0.5], ["P", "4i", 0.32, 0, 0.0256], ["P", "8j", 0.1698, 0.3814, 0.6846]], "relaxed_in": "r²SCAN", "starting_structure": "a calculated one, made by putting other elements into a structure from the Materials Project or the Crystallography Open Database and relaxing it with the learned potential PET-OMat"}, "ground_state": {"method": "r²SCAN", "program": "our DFT code", "energy_above_hull_meV_per_atom": 14, "magnetic_order": "none"}, "notes_on_the_results": {"notes": ["The remaining notes are on the crystal's structure and ground state.", "At its size, the gap in r²SCAN is typically 20 to 40% too narrow, by our tests, and can be under half the real one."]}, "run_times": {"this_property": ["Our DFT code, r²SCAN single point with Bader charges (10 atoms, 240 k-points): 17 s on 4 vCPUs (AMD EPYC)."]}}